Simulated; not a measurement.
{"formula": "MnPS3", "space_group": "C2/m", "property": "relaxed structure and ground state", "method": {"name": "optB86b-vdW", "program": "VASP 6.6.1", "in_general": "The crystal is relaxed with density functional theory in VASP, a plane-wave PAW code, using optB86b-vdW, a nonlocal van der Waals functional, with spin. DFT starts from a learned potential's guess (PET-MAD or PET-OMat) where that lies near the starting structure, and from the starting structure too where the guess goes far. A few collinear magnetic orders are tried wherever a moment survives, and the relaxation keeps the starting symmetry unless such an order lowers it. All this is at 0 K, for perfectly ordered crystals, without zero-point energy, spin–orbit coupling or a Hubbard U. VASP gives the energies, forces and stresses, and our own optimiser moves the atoms and the cell, with the stress corrected for the finite cutoff.", "caveats": ["This functional's exchange is a GGA's, which makes a magnetic insulator's gap far too narrow, or closes it. In our test rev-vdW-DF2 gave NiCl₂ 1.0 eV, where HSE06 gave 4.2."]}, "notes": ["This functional's exchange is a GGA's, which makes a magnetic insulator's gap far too narrow, or closes it. In our test rev-vdW-DF2 gave NiCl₂ 1.0 eV, where HSE06 gave 4.2."], "structure": {"cell": {"a": 6.005, "b": 10.413, "c": 6.726, "beta": 107.12}, "sites": [["Mn", "4g", 0, 0.1677, 0], ["P", "4i", 0.443, 0, 0.8281], ["S", "4i", 0.2518, 0, 0.2495], ["S", "8j", 0.2479, 0.3351, 0.2515]], "relaxed_in": "optB86b-vdW", "starting_structure": "a calculated one from the Materials Project", "before_relaxation": {"space_group": "C2/m", "cell": {"a": 6.076, "b": 10.515, "c": 7.053, "beta": 106.48}, "sites": [["Mn", "4g", 0, 0.1668, 0], ["P", "4i", 0.4462, 0, 0.8378], ["S", "4i", 0.2564, 0, 0.2391], ["S", "8j", 0.2405, 0.3387, 0.2391]]}}, "values": {"volume_Å3_per_atom": 20.1, "density_g_per_cm3": 3.01, "formation_energy_eV_per_atom": -0.432, "band_gap_eV": 1.04, "least_direct_gap_eV": 1.15, "magnetic_order": "antiferromagnetic", "net_spin_moment_μB_per_formula_unit": 0.0, "largest_atomic_spin_moment_μB": 4.14}, "notes_on_the_results": {"notes": ["Relaxed MnPS₃: space group C2/m, 10 atoms in the primitive cell, 20.10 Å³ per atom, 3.01 g/cm³", "Neighbours: Mn has 6 S at 2.58 Å [MnS₆ octahedron, angles 85 to 96°]. P has 3 S at 2.05 Å and 1 P at 2.21 Å. S1 has 1 P at 2.05 Å and 2 Mn at 2.58 Å. S2 has 1 P at 2.05 Å and 2 Mn at 2.58 Å. The shortest Mn–Mn distance is 3.46 Å.", "The strongest bonds, judged by their lengths, form layers, and the shortest contact between those is P–S at 3.72 Å.", "Formation energy: −0.432 eV per atom, from antiferromagnetic γ-Mn (space group I4/mmm, not its usual form), black P (space group Cmce; measured enthalpies usually start from red P or else from white P, which lies higher) and orthorhombic S₈ (space group Fddd).", "Magnetism: antiferromagnetic, with no net moment. Spins are opposed in all of the Mn–Mn pairs at 3.46 Å and in all at 3.49 Å. The spins form alternating (010) layers, 1.7 to 3.5 Å apart. The moments within atomic spheres, whose radii are about 0.4 of each atom's shortest bond and so grow with it, are Mn ±4.14 μB.", "This is the lowest state found from 12 collinear starts. On the structure relaxed from parallel spins, rougher runs with fewer k-points give the states these energies in meV per Mn, by the share of Mn–Mn pairs that are opposed: this order (all at 3.48 Å, all at 3.50 Å and half at 6.75 Å), −100; half at 3.48 Å, none at 3.50 Å and 1/4 at 6.75 Å, −62; half at 3.48 Å, none at 3.50 Å and 3/4 at 6.75 Å, −62; none at 3.48 Å, all at 3.50 Å and none at 6.75 Å, −60; parallel, 0. With each relaxed and with the full k-points, this state lies 103 meV per Mn below parallel spins. The list leaves out further states, from −60 up. In the list, the state at 0 is a metal.", "Band gap (optB86b-vdW): 1.04 eV, indirect, from the zone-boundary point k = (0, 1, 0) to a point near k = (0.64, 0, −0.38). The least direct gap is 1.15 eV, at a point near k = (0.59, 0, −0.6). Here k is in the reciprocal axes of the conventional cell."]}, "run_times": {"this_calculation": ["VASP, optB86b-vdW single point, 6 runs (10 atoms, spin-polarised, light settings): from 70 s (160 k-points) to 2.8 min (120 k-points) on 16 vCPUs, summing to 12 min.", "VASP, optB86b-vdW single point, 10 runs (20 atoms, spin-polarised, light settings): from 2.5 min (60 k-points) to 5.4 min (90 k-points) on 32 vCPUs, summing to 36 min.", "The learned potential PET-OMat, finite-difference Hessian to precondition DFT's relaxation, 5 runs (10 atoms): 11 to 13 s each on 4 vCPUs (AMD EPYC), summing to 61 s.", "VASP, optB86b-vdW relaxation, 5 runs (10 atoms, spin-polarised): from 3.9 min (3×3×3 k-mesh, 4 steps) to 18 min (100 k-points, 10 steps) on 16 vCPUs, summing to 46 min.", "VASP, optB86b-vdW single point with band energies (10 atoms, 100 k-points, bands at 188 k-points, spin-polarised): 5.8 min on 16 vCPUs (Intel Xeon).", "Together these used 36 vCPU-hours."]}}